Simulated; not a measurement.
{"formula": "CuCrO2", "space_group": "R-3m", "property": "relaxed structure and ground state", "method": {"name": "BEEF-vdW", "program": "VASP 6.6.1", "in_general": "The crystal is relaxed with density functional theory in VASP, a plane-wave PAW code, using BEEF-vdW, a nonlocal van der Waals functional that was trained on molecules, solids and surfaces, with spin. DFT starts from a learned potential's guess (PET-MAD or PET-OMat) where that lies near the starting structure, and from the starting structure too where the guess goes far. A few collinear magnetic orders are tried wherever a moment survives, and the relaxation keeps the starting symmetry unless such an order lowers it. All this is at 0 K, for perfectly ordered crystals, without zero-point energy, spin–orbit coupling or a Hubbard U. VASP gives the energies, forces and stresses, and our own optimiser moves the atoms and the cell, with the stress corrected for the finite cutoff."}, "caution": "Some of these results are doubtful; see the notes after them.", "structure": {"cell": {"a": 3.01, "c": 17.365}, "sites": [["Cu", "3a", 0, 0, 0], ["Cr", "3b", 0, 0, 0.5], ["O", "6c", 0, 0, 0.1079]], "relaxed_in": "BEEF-vdW", "starting_structure": "a measured one from the Crystallography Open Database", "before_relaxation": {"space_group": "R-3m", "cell": {"a": 2.973, "c": 17.1}, "sites": [["Cu", "3a", 0, 0, 0], ["Cr", "3b", 0, 0, 0.5], ["O", "6c", 0, 0, 0.1079]]}}, "values": {"volume_Å3_per_atom": 11.35, "density_g_per_cm3": 5.4, "formation_energy_eV_per_atom": -1.484, "band_gap_eV": 1.5, "least_direct_gap_eV": 1.7, "magnetic_order": "antiferromagnetic", "net_spin_moment_μB_per_formula_unit": 0.0, "largest_atomic_spin_moment_μB": 2.43}, "measured": ["Measured at an unlisted temperature: a = 2.973 Å and c = 17.100 Å (Zeitschrift für Kristallographie 211, 482, 1996; COD 8104066). The relaxed volume is 4.1% larger. In the measured cell, the relaxed fractional coordinates put every atom within 0.01 Å of its measured place."], "notes_on_the_results": {"notes": ["Relaxed CuCrO₂: space group R-3m, 4 atoms in the primitive cell, 11.35 Å³ per atom, 5.40 g/cm³", "Neighbours: Cu has 2 O at 1.87 Å (180° apart). Cr has 6 O at 2.02 Å [CrO₆ octahedron, angles 83 to 97°]. O has 1 Cu at 1.87 Å and 3 Cr at 2.02 Å. The shortest Cu–Cu distance is 3.01 Å, Cr–Cr 3.01 Å and Cu–Cr 3.38 Å.", "Formation energy: −1.484 eV per atom, from fcc Cu (space group Fm-3m), antiferromagnetic bcc Cr (space group Im-3m) and O₂ molecules.", "Magnetism: antiferromagnetic, with no net moment. Spins are opposed in 2/3 of the Cr–Cr pairs at 3.01 Å. The moments within atomic spheres, whose radii are about 0.4 of each atom's shortest bond and so grow with it, are Cr ±2.43 μB.", "This is the lowest state found from 11 collinear starts. On the structure relaxed from parallel spins, rougher runs with fewer k-points give the states these energies in meV per Cr, by the share of Cr–Cr pairs that are opposed: this order (2/3 at 3.04 Å, 1/3 at 5.26 Å and half at 6.00 Å), −11.1; 2/3 at 3.04 Å, 1/3 at 5.26 Å and 1/3 at 6.00 Å, −11.1; 2/3 at 3.04 Å, 1/3 at 5.26 Å and 2/3 at 6.00 Å, −10.6; 2/3 at 3.04 Å, 2/3 at 5.26 Å and half at 6.00 Å, −9.2; parallel, 0. With each relaxed and with the full k-points, this state lies 18.8 meV per Cr below parallel spins. The list leaves out further states, from −8.7 up.", "By our own fit to the orders' energies, the Cr–Cr pairs at 3.04 Å favour opposed spins, yet this order has 1/3 of them parallel. So a non-collinear order, which this search leaves out, may be lower on the undistorted crystal, although this order's distortion can make up for that.", "This order strains the crystal by up to 0.5% and shifts atoms by up to 0.02 Å, which is averaged out in the structure above.", "Band gap (BEEF-vdW): 1.50 eV, indirect. The least direct gap is 1.70 eV. That is in the zone of the magnetic cell, which is 4 times as large as the crystal's primitive cell and folds its bands."], "on_the_method": {"caveats": ["By our own fit to the orders' energies, the Cr–Cr pairs at 3.04 Å favour opposed spins, yet this order has 1/3 of them parallel. So a non-collinear order, which this search leaves out, may be lower on the undistorted crystal, although this order's distortion can make up for that."]}}, "run_times": {"this_calculation": ["VASP, BEEF-vdW single point, 11 runs: from 18 s (4 atoms, 100 k-points, spin-polarised, light settings) to 2.4 min (8 atoms, 240 k-points, spin-polarised) on 16 vCPUs, summing to 7.7 min.", "VASP, BEEF-vdW single point, 8 runs (16 atoms, spin-polarised): from 76 s (64 k-points, light settings) to 5.4 min (120 k-points) on 32 vCPUs, summing to 18 min.", "The learned potential PET-OMat, finite-difference Hessian to precondition DFT's relaxation, 4 runs: from 7 s (4 atoms) to 12 s (16 atoms) on 4 vCPUs, summing to 40 s.", "VASP, BEEF-vdW relaxation, 3 runs (spin-polarised): from 1.7 min (4 atoms, 108 k-points, 3 steps) to 3.2 min (8 atoms, 60 k-points, 4 steps) on 16 vCPUs (AMD EPYC), summing to 6.9 min.", "VASP, BEEF-vdW relaxation (16 atoms, 36 k-points, spin-polarised, 4 steps): 5.1 min on 32 vCPUs (AMD EPYC).", "VASP, BEEF-vdW single point with band energies (16 atoms, 120 k-points, bands at 302 k-points, spin-polarised): 22 min on 32 vCPUs (AMD EPYC).", "Together these used 28 vCPU-hours."]}}